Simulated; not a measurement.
{"formula": "BaTiSi3O9", "space_group": "P-6c2", "property": "relaxed structure and ground state", "method": {"name": "vdW-DF-cx", "program": "VASP 6.6.1", "in_general": "The crystal is relaxed with density functional theory in VASP, a plane-wave PAW code, using vdW-DF-cx, a nonlocal van der Waals functional, with spin. DFT starts from a learned potential's guess (PET-MAD or PET-OMat) where that lies near the starting structure, and from the starting structure too where the guess goes far. A few collinear magnetic orders are tried wherever a moment survives, and the relaxation keeps the starting symmetry unless such an order lowers it. All this is at 0 K, for perfectly ordered crystals, without zero-point energy, spin–orbit coupling or a Hubbard U. VASP gives the energies, forces and stresses, and our own optimiser moves the atoms and the cell, with the stress corrected for the finite cutoff."}, "structure": {"cell": {"a": 6.647, "c": 9.828}, "sites": [["Ba", "2a", 0, 0, 0], ["Ti", "2c", "1/3", "2/3", 0], ["Si", "6k", 0.4462, 0.0433, 0.25], ["O", "6k", 0.4093, 0.2724, 0.25], ["O", "12l", 0.0979, 0.4187, 0.1123]], "relaxed_in": "vdW-DF-cx", "starting_structure": "a measured one from the Crystallography Open Database", "before_relaxation": {"space_group": "P-6c2", "cell": {"a": 6.641, "c": 9.759}, "sites": [["Ba", "2a", 0, 0, 0], ["Ti", "2c", "1/3", "2/3", 0], ["Si", "6k", 0.4484, 0.0439, 0.25], ["O", "6k", 0.4132, 0.2726, 0.25], ["O", "12l", 0.0969, 0.4213, 0.1128]]}}, "values": {"volume_Å3_per_atom": 13.43, "density_g_per_cm3": 3.65, "formation_energy_eV_per_atom": -3.032, "band_gap_eV": 3.28, "least_direct_gap_eV": 3.32, "magnetic_order": "none"}, "measured": ["Measured at an unlisted temperature: a = 6.641 Å and c = 9.759 Å (Fischer, Zeitschrift für Kristallographie 129, 222, 1969; COD 9008168). The relaxed volume is 0.9% larger. In the measured cell, the relaxed fractional coordinates put every atom within 0.03 Å of its measured place."], "notes_on_the_results": {"notes": ["Relaxed BaTiSi₃O₉: space group P-6c2, 28 atoms in the primitive cell, 13.43 Å³ per atom, 3.65 g/cm³", "Neighbours: Ba has 12 O (6 at 2.75 and 6 at 3.43 Å). Ti has 6 O at 1.95 Å [TiO₆ octahedron, angles 86 to 92°]. Si has 4 O (2 at 1.62, 1 at 1.65 and 1 at 1.66 Å) [SiO₄ tetrahedron, angles 105 to 113°]. O1 has 2 Si at 1.65 and 1.66 Å (132° apart) and 2 Ba at 3.43 Å. O2 has 1 Si at 1.62 Å, 1 Ti at 1.95 Å (Si–O–Ti 136°) and 1 Ba at 2.75 Å. The shortest Si–Si distance is 3.02 Å, Ti–Si 3.31 Å, Ba–Si 3.75 Å and Ba–Ti 3.84 Å.", "Formation energy: −3.032 eV per atom, from bcc Ba (space group Im-3m), ω-Ti (space group P6/mmm; vdW-DF-cx puts this form 14 meV per atom lower than hcp Ti), Si (space group Fd-3m) and O₂ molecules.", "Magnetism: no moments survive from a start with parallel spins.", "Band gap (vdW-DF-cx): 3.28 eV, indirect, from K to Γ. The least direct gap is 3.32 eV, at M."]}, "run_times": {"this_calculation": ["VASP, vdW-DF-cx single point, 2 runs (28 atoms): 2.0 min (18 k-points, spin-polarised, light settings) and 2.9 min (75 k-points) on 32 vCPUs (AMD EPYC).", "The learned potential PET-OMat, finite-difference Hessian to precondition DFT's relaxation (28 atoms): 15 s on 4 vCPUs (Intel Xeon).", "VASP, vdW-DF-cx relaxation (28 atoms, 18 k-points, 3 steps): 5.0 min on 32 vCPUs (AMD EPYC).", "VASP, vdW-DF-cx single point with band energies (28 atoms, 48 k-points, bands at 68 k-points): 6.4 min on 32 vCPUs (AMD EPYC).", "Together these used 8.7 vCPU-hours."]}}